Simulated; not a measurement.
{"formula": "Cs2PdAuBr6", "space_group": "I4/mmm", "property": "plasma frequency and Fermi velocity", "method": {"name": "r²SCAN+rVV10", "program": "The DFT code and BoltzTraP2 26.3.1", "known_error": "In our tests on 28 metals, its plasma frequencies missed the measured ones by 13% in the median and were mostly too high, most of all in the magnets Fe and FeSn, at 1.7 and 2.6 times the measured."}, "notes": ["BoltzTraP2 interpolated the bands from 180 irreducible k-points. The sums over the Fermi surface are at 300 K, without spin–orbit coupling. The plasma frequency is Drude's, unscreened. All electrons are taken to have one mean free path λ, which isn't calculated. Correlations that make electrons heavier are left out."], "caution": "The crystal's structure or ground state is in some doubt; see the notes after the results.", "values": {"plasma_frequency_eV": 3.3, "rms_fermi_velocity_1e5_m_per_s": 9.03, "resistivity_times_mean_free_path_1e-16_ohm_m2": 42.1, "lowest_plasma_frequency_eV": 1.55, "highest_plasma_frequency_eV": 3.89, "resistivity_times_mean_free_path_along_best_axis_1e-16_ohm_m2": 30.7, "resistivity_times_mean_free_path_along_worst_axis_1e-16_ohm_m2": 164}, "structure": {"cell": {"a": 7.426, "c": 10.96}, "sites": [["Cs", "4d", 0, 0.5, 0.25], ["Pd", "2a", 0, 0, 0], ["Au", "2b", 0, 0, 0.5], ["Br", "4e", 0, 0, 0.2281], ["Br", "8h", 0.2518, 0.2518, 0]], "relaxed_in": "r²SCAN+rVV10", "starting_structure": "a calculated one, made by putting other elements into a structure from the Materials Project or the Crystallography Open Database and relaxing it with the learned potential PET-OMat"}, "ground_state": {"method": "r²SCAN+rVV10", "program": "dft", "energy_above_hull_meV_per_atom": 10, "magnetic_order": "none"}, "notes_on_the_results": {"notes": ["The plasma frequency is 3.89 eV in the ab plane and 1.55 along c, with a root mean square of 3.30. On their own k-mesh, these sums have 0.15 states per eV and atom at the Fermi level.", "The resistivity times λ is 30.7 × 10⁻¹⁶ Ω m² in the ab plane and 164 along c, with a harmonic mean of 42.1.", "The remaining notes are on the crystal's structure and ground state.", "In our runs, under 1% of the halogen-rich crystals that began from a measured structure were metals without moments. So the real crystal may distort, split its valences or take moments, and have a gap, though HSE06 seldom opened one in such a metal's own structure."]}, "run_times": {"this_property": ["r²SCAN+rVV10 single point with band energies (10 atoms, 144 k-points, bands at 30 k-points): 17 s on 4 vCPUs (Intel Xeon).", "r²SCAN+rVV10 single point with band energies, 4 runs (10 atoms, 144 k-points): from 10 s (bands at 75 k-points) to 20 s (bands at 320 k-points) on 16 vCPUs (Intel Xeon), summing to 58 s.", "BoltzTraP2, band interpolation and Boltzmann transport, 3 runs (10 atoms, 3 bands): from 6 s (30 irreducible k-points) to 7 s (180 irreducible k-points) on 4 vCPUs (Intel Xeon), summing to 19 s.", "Together these used 18 vCPU-minutes."]}}